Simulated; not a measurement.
{"formula": "LaMg2Ga6", "space_group": "P6/mmm", "property": "orbital make-up of the electronic states", "method": {"name": "r²SCAN, with Löwdin's projections of the states", "program": "our DFT code", "known_error": "In our tests on 61 crystals, our DFT code and VASP agreed within 0.05 eV on a centre and 1 point on a share nine times in ten, but another choice of orbitals often changes a share by 10 to 60% of itself, and typically moves a centre by 0.1 eV, or by 0.3 for an early metal's d and 0.7 for a metal's p."}, "notes": ["Our DFT code projects the states on free atoms' orbitals, made orthogonal by Löwdin's method, and our own script averages over energy, so counts and shares are approximate.", "A shell's centre is the mean energy of the middle 80% of its filled states, over all its element's atoms, and its marks are the means around their 10% and 90% points. Its count includes its share of the bonds, so a formally empty shell has one too.", "Energies are from the Fermi level, and states are counted down to −12 eV, or −17 for La 5d, Ga 4s and Ga 4p. A shell may have gaps between its marks, so its centre is a mean and needn't be a level. Weight in a distant band can pull a mark far out, and the centre too.", "Densities of states are of both spins, and are converged to about 5%, except beside narrow peaks and in dips. Those at the Fermi level are averaged over about 0.1 eV, so beside a steep edge they take in its tail.", "The rest of the states lies in shells that aren't named, such as most elements' outer s, or in no orbital, as between the atoms. Most metals' empty p shells aren't projected on, so their neighbours' counts and shares take in part of that weight.", "The d shell of La is wide enough to take in part of the neighbours' states, so its weight in the filled states and at the Fermi level can be too high.", "The f shell of La is empty in the free atom, so its count is mixed in from other states, and its weight in the filled states and at the Fermi level depends much on the projection."], "caution": "The crystal's structure or ground state is in some doubt; see the notes after the results.", "structure": {"cell": {"a": 7.289, "c": 4.196}, "sites": [["La", "1a", 0, 0, 0], ["Mg", "2c", "1/3", "2/3", 0], ["Ga", "6k", 0.3371, 0, 0.5]], "relaxed_in": "r²SCAN", "starting_structure": "a calculated one from the Alexandria database"}, "values": {"filled_shells": {"La 5d": {"electrons_per_atom": 2.2, "centre_eV": -2.39, "lower_mark_eV": -7.3, "upper_mark_eV": -0.2}, "La 4f": {"electrons_per_atom": 0.1, "centre_eV": -1.81, "lower_mark_eV": -5.0, "upper_mark_eV": -0.2}, "Ga 4s": {"electrons_per_atom": 1.0, "centre_eV": -7.04, "lower_mark_eV": -9.5, "upper_mark_eV": -2.9}, "Ga 4p": {"electrons_per_atom": 2.5, "centre_eV": -3.04, "lower_mark_eV": -7.5, "upper_mark_eV": -0.7}}, "states_at_the_fermi_level_per_eV_per_atom": 0.36, "mean_states_per_eV_per_atom_in_ranges_from_the_fermi_level": {"−1.5 to 0 eV": 0.41, "−0.3 to 0 eV": 0.37, "0 to 0.3 eV": 0.39, "0 to 1.5 eV": 0.38}, "shares_at_the_fermi_level_percent": {"Ga 4p": 58, "La 5d": 26, "Ga 4s": 5, "La 4f": 3, "the rest": 9}, "states_at_the_fermi_level_per_eV_per_atom_of_its_element": {"La 5d": 0.84, "La 4f": 0.093, "Ga 4s": 0.026, "Ga 4p": 0.32}}, "ground_state": {"method": "r²SCAN", "program": "our DFT code", "energy_above_hull_meV_per_atom": 107, "magnetic_order": "none"}, "notes_on_the_results": {"notes": ["Within 1.5 eV of the Fermi level the density of states, per eV and atom and averaged over about 0.1 eV, is highest (0.59) at the upper end of that range. Within 1.5 eV of the Fermi level it is lowest (0.27) at +0.45 eV.", "The remaining notes are on the crystal's structure and ground state.", "The crystal's relaxation moved far from the starting structure."]}, "run_times": {"this_property": ["Our DFT code, r²SCAN single point with density of states (9 atoms, 324 k-points, 1,936-point k-mesh for the density of states): 15 s on 16 vCPUs (Intel Xeon)."]}}